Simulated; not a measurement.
{"formula": "Zr4CoCuAs2", "space_group": "Pm", "property": "Bader charges", "method": {"name": "r²SCAN, with Bader's analysis of the density", "program": "our DFT code", "known_error": "In our tests on over 100 crystals, our DFT code's and VASP's mean charges of an element differed by 0.01 e in the median, and by about 0.3 e at most, in perchlorates, where our DFT code's match a calculation with all the electrons."}, "notes": ["Sites are numbered by element in the order of the structure's list, and are given only where an element's atoms differ by 0.05 e or more.", "A Bader charge is not an oxidation state: in a salt it's usually smaller, and in an alloy it also counts how the atoms share the space.", "Our own script averages the atoms' charges, and gives any maximum of the density on a bond between two like atoms of a non-metal or metalloid to those atoms.", "Electrons between the atoms, as in an electride, count as an atom's unless the density has a maximum there.", "The remaining notes are on the crystal's structure and ground state.", "r²SCAN puts the magnetic metals Cr, Fe and Co too low in energy beside many of their compounds, so one that has been made can seem unstable, most of all where that element is among its competing phases."], "caution": "The crystal's structure or ground state is in some doubt; see the notes after the results.", "structure": {"cell": {"a": 5.346, "b": 3.722, "c": 7.639, "beta": 109.75}, "sites": [["Zr", "1a", 0, 0, 0], ["Zr", "1a", 0.4884, 0, 0.5035], ["Zr", "1b", 0.0742, 0.5, 0.6571], ["Zr", "1b", 0.5511, 0.5, 0.1349], ["Co", "1a", 0.4056, 0, 0.8729], ["Cu", "1b", 0.1441, 0.5, 0.2833], ["As", "1a", 0.913, 0, 0.3661], ["As", "1b", 0.6417, 0.5, 0.7847]], "relaxed_in": "r²SCAN", "starting_structure": "a calculated one from the Open Quantum Materials Database"}, "values": {"mean_charges_e": {"Zr": 1.45, "Co": -1.4, "Cu": -1.23, "As": -1.58}, "charges_of_unlike_sites_e": {"Zr1": 1.46, "Zr2": 1.42, "Zr3": 1.43, "Zr4": 1.47, "As1": -1.52, "As2": -1.63}, "mean_basin_volumes_Å3": {"Zr": 15.2, "Co": 18.7, "Cu": 18.5, "As": 22.5}}, "ground_state": {"method": "r²SCAN", "program": "our DFT code", "energy_above_hull_meV_per_atom": 29, "magnetic_order": "antiferromagnetic"}, "notes_on_the_results": {"notes": ["The remaining notes are on the crystal's structure and ground state.", "Only some starts reach its moments, and DFT often gives such a metal moments that the real one lacks, so this one's may not be real."]}, "run_times": {"this_property": ["Our DFT code, r²SCAN single point with Bader charges (16 atoms, 400 k-points, spin-polarised): 2.4 min on 16 vCPUs (AMD EPYC)."]}}